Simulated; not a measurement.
{"formula": "SrCaAu2", "space_group": "P4/mmm", "property": "orbital make-up of the electronic states", "method": {"name": "r²SCAN, with Löwdin's projections of the states", "program": "our DFT code", "known_error": "In our tests on 61 crystals, our DFT code and VASP agreed within 0.05 eV on a centre and 1 point on a share nine times in ten, but another choice of orbitals often changes a share by 10 to 60% of itself, and typically moves a centre by 0.1 eV, or by 0.3 for an early metal's d and 0.7 for a metal's p."}, "notes": ["Our DFT code projects the states on free atoms' orbitals, made orthogonal by Löwdin's method, and our own script averages over energy, so counts and shares are approximate.", "A shell's centre is the mean energy of the middle 80% of its filled states, over all its element's atoms, and its marks are the means around their 10% and 90% points. Its count includes its share of the bonds, so a formally empty shell has one too.", "Energies are from the Fermi level, and states are counted down to −12 eV. A shell may have gaps between its marks, so its centre is a mean and needn't be a level. Weight in a distant band can pull a mark far out, and the centre too.", "Densities of states are of both spins, and are converged to about 5%, except beside narrow peaks and in dips. Those at the Fermi level are averaged over about 0.1 eV, so beside a steep edge they take in its tail.", "The rest of the states lies in shells that aren't named, such as most elements' outer s, or in no orbital, as between the atoms. Most metals' empty p shells aren't projected on, so their neighbours' counts and shares take in part of that weight.", "The empty d shells of Sr and Ca are projected on for the shares, and not for the counts.", "The d shells of Sr and Ca are wide enough to take in part of the neighbours' states, so their weight at the Fermi level can be too high.", "These states are calculated without spin–orbit coupling, which would split Au 5d."], "structure": {"cell": {"a": 3.719, "c": 7.368}, "sites": [["Sr", "1a", 0, 0, 0], ["Ca", "1b", 0, 0, 0.5], ["Au", "2h", 0.5, 0.5, 0.2753]], "relaxed_in": "r²SCAN", "starting_structure": "a calculated one from the Alexandria database"}, "values": {"filled_shells": {"Au 5d": {"electrons_per_atom": 9.9, "centre_eV": -4.71, "lower_mark_eV": -5.2, "upper_mark_eV": -4.1}}, "states_at_the_fermi_level_per_eV_per_atom": 0.66, "mean_states_per_eV_per_atom_in_ranges_from_the_fermi_level": {"−1.5 to 0 eV": 0.31, "−0.3 to 0 eV": 0.58, "0 to 0.3 eV": 0.75, "0 to 1.5 eV": 0.58}, "shares_at_the_fermi_level_percent": {"Sr 4d": 33, "Ca 3d": 24, "Au 5d": 4, "the rest": 39}, "states_at_the_fermi_level_per_eV_per_atom_of_its_element": {"Sr 4d": 0.87, "Ca 3d": 0.63, "Au 5d": 0.05}}, "ground_state": {"method": "r²SCAN", "program": "our DFT code", "energy_above_hull_meV_per_atom": 51, "magnetic_order": "none"}, "notes_on_the_results": {"notes": ["Within 1.5 eV of the Fermi level the density of states, per eV and atom and averaged over about 0.1 eV, is highest (0.77) at +0.20 eV. Within 1.5 eV of the Fermi level it is lowest (0.11) at the lower end of that range.", "The remaining notes are on the crystal's structure and ground state.", "Another structure of this formula, one from Alexandria in space group Amm2, lies 32 meV per atom below the crystal."]}, "run_times": {"this_property": ["Our DFT code, r²SCAN single point with density of states, 2 runs (4 atoms, 500 k-points, 2,916-point k-mesh for the density of states): 32 to 33 s each on 4 vCPUs (Intel Xeon).", "Of these, the runs added for the analysis of the shells (methods run: r²SCAN) used 2.1 vCPU-minutes.", "Of these, the runs added for the analysis of the Fermi level (methods run: r²SCAN) used 2.2 vCPU-minutes.", "A calculation may also rest on runs that weren't added for it."]}}